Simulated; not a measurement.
{"formula": "Pd12Au3Ge", "space_group": "P4/mmm", "property": "magnetic ground state among collinear orders", "method": {"name": "r²SCAN", "program": "dft", "known_error": "On metals with no moment on V to Ni or in an f shell in our tests, it told rightly whether a magnet has a net moment or is an antiferromagnet in 4 of 7, gave moments to 7 of 18 that have no magnetic order, and made weak magnets' moments several times too large. Its competing phases and elements may have used any of our builds. Put on one zero, their energies agreed within 0.13 meV per atom in nine of ten, but about one magnetic run in fifty ended in another state."}, "notes": ["The moments are spins alone, and a site's is that within a sphere whose radius is about 0.4 of its atom's shortest bond.", "A label such as Pd1 counts that element's sites, in the structure's order.", "The values with spin–orbit coupling rest on a further run, with no atom moved and the spins started along c. All the others leave it out."], "caution": "Some of these results are doubtful; see the notes after them.", "values": {"magnetic_order": "ferromagnetic", "kind_of_order_is_decided_in_this_method": false, "net_moment_μB_per_formula_unit": 0.44, "magnetisation_T": 0.021, "site_moments_μB": {"Pd1": 0.1, "Pd3": 0.03, "Pd4": 0.07}, "spin_polarisation_at_fermi_level_percent": -8, "with_spin_orbit": {"sizes_of_spin_moments_μB": {"Pd": {"from": 0.03, "to": 0.16}}, "net_spin_moment_μB_per_formula_unit": 0.85}, "without_it_on_the_same_k_points": {"sizes_of_spin_moments_μB": {"Pd": {"from": 0.04, "to": 0.2}}, "net_spin_moment_μB_per_formula_unit": 1.09}}, "structure": {"cell": {"a": 3.992, "c": 15.402}, "sites": [["Pd", "1a", 0, 0, 0], ["Pd", "1b", 0, 0, 0.5], ["Pd", "2g", 0, 0, 0.2543], ["Pd", "4i", 0, 0.5, 0.1272], ["Pd", "4i", 0, 0.5, 0.3832], ["Au", "1c", 0.5, 0.5, 0], ["Au", "2h", 0.5, 0.5, 0.2545], ["Ge", "1d", 0.5, 0.5, 0.5]], "relaxed_in": "r²SCAN", "starting_structure": "a calculated one from the Alexandria database"}, "ground_state": {"method": "r²SCAN", "program": "dft", "energy_above_hull_meV_per_atom": 27}, "notes_on_the_results": {"notes": ["The polarisation is averaged over about 0.1 eV, and is negative since it favours the minority spin.", "The magnetic order is undecided, since a rougher run with opposed spins, which are slight within the atomic spheres, ended near or below parallel spins and wasn't followed up. The values are for the lowest of the other states. DFT often gives a metal weak moments that the real one lacks, so this one's may not be real.", "No state is clearly lower than this one, of those found from seven collinear starts. One rougher run, whose opposed spins are slight within the atomic spheres, ended 0.3 meV per magnetic atom above parallel spins, and isn't counted among the other states. The atoms that count as magnetic here are 5/12 of the Pd.", "Its states at the Fermi level have no value with spin–orbit coupling, since the ground state and the further runs with it and without it don't all have the same net moment, which may or may not be the coupling's doing."]}}